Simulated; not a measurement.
{"formula": "RbTl2YCl6", "space_group": "R3", "property": "refractive index and optical absorption", "method": {"name": "r²SCAN+rVV10 by independent particles, moved to HSE06's gap, without excitons, local fields, phonons or spin–orbit coupling", "program": "dft", "known_error": "In our tests on 54 crystals with direct gaps over 1.2 eV, it missed the refractive index measured below the gap by 3% on average, while Abbe numbers were about a quarter too high, and absorption near the edge was often only half the measured."}, "notes": ["If p, d or f levels of Tl form a band edge, spin–orbit coupling mixes them, which can brighten a weak or forbidden transition, though not one that parity forbids.", "The onsets share the error of HSE06's gap. In our tests on ten halides of Tl or Pb, HSE06 without spin–orbit coupling missed the measured gap by 0.3 eV on average, either way.", "In our tests on five halides of Tl or Pb, HSE06's gap with the coupling was 0.4 to 1.0 eV narrower than the measured one.", "Coordinates of k are in the reciprocal axes of the conventional cell.", "The remaining notes are on the crystal's structure and ground state.", "The gap of a halide in r²SCAN+rVV10 is typically 25 to 35% too narrow, by our tests.", "With spin–orbit coupling a gap in r²SCAN+rVV10 is usually too narrow, so it needn't be nearer the real one than the gap without."], "caution": "Some of these results are doubtful; see the notes after them.", "values": {"refractive_index_at_long_wavelengths": 1.79, "electronic_permittivity": 3.22, "refractive_index_at_589_nm": 1.83, "refractive_index_at_589_nm_by_polarisation": {"across c": 1.84, "along c": 1.81}, "birefringence_at_long_wavelengths": 0.028, "birefringence_at_589_nm": 0.031, "abbe_number": 29, "onset_of_direct_absorption_at_1_per_μm_eV": 5.43, "onset_above_band_gap_eV": 0.15, "onset_of_direct_absorption_at_10_per_μm_eV": 5.47, "direct_absorption_at_589_nm_per_μm": 0, "efficiency_of_an_ideal_solar_cell_0.5_μm_thick_by_direct_absorption_percent": 0.0}, "structure": {"cell": {"a": 7.927, "c": 17.959}, "sites": [["Rb", "3a", 0, 0, 0], ["Tl", "3a", 0, 0, 0.2281], ["Tl", "3a", 0, 0, 0.7429], ["Y", "3a", 0, 0, 0.5152], ["Cl", "9b", 0.0063, 0.7433, 0.6084], ["Cl", "9b", 0.0793, 0.3603, 0.1065]], "relaxed_in": "r²SCAN+rVV10", "starting_structure": "a calculated one from the Alexandria database"}, "ground_state": {"method": "r²SCAN+rVV10", "program": "dft", "energy_above_hull_meV_per_atom": 52, "magnetic_order": "none"}, "notes_on_the_results": {"notes": ["Every transition is moved up by 0.66 eV, which makes the least direct gap 5.43 eV, as in HSE06. The band gap in HSE06 is 5.28 eV, and without phonons nothing is absorbed between the two.", "The transition across r²SCAN+rVV10's least direct gap, at the zone-boundary point k = (0, 0, 1.5), is weak: its Kane energy 2|p|²/m is 0.11 eV, as a mean over polarisations (0.00 across c and 0.34 along c). The first transition at that point whose mean Kane energy is 1 eV or more lies 0.26 eV higher. But absorption is strong just above that gap, so the transition across the least direct gap doesn't describe the edge.", "Up to 12 eV, the mean ε₂, smoothed by 0.1 eV, has peaks of 6.2 at 7.0 eV, 3.3 at 9.2 eV and 3.7 at 9.9 eV.", "Spin–orbit coupling, which is left out, narrows the least direct gap by 0.37 eV, and may move the onsets by as much.", "The remaining notes are on the crystal's structure and ground state.", "The crystal's relaxation moved far from the starting structure."]}, "run_times": {"this_property": ["HSE06 single point with band energies (10 atoms, 3×3×3 k-mesh, bands at 3 k-points): 22 s on 16 vCPUs (Intel Xeon).", "r²SCAN+rVV10 single point with independent-particle optics (10 atoms, 4×4×4 k-mesh, 106 bands, k·p interpolation between the k-points): 36 s on 4 vCPUs (Intel Xeon).", "r²SCAN+rVV10 single point with independent-particle optics (10 atoms, 4×4×4 k-mesh, 1 k-point for the optics, 36 empty bands): 31 s on 4 vCPUs (Intel Xeon).", "Together these used 10 vCPU-minutes."]}}